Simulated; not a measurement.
{"formula": "TaCo2B2", "space_group": "I4/mmm", "property": "Bader charges", "method": {"name": "r²SCAN, with Bader's analysis of the density", "program": "our DFT code", "known_error": "In our tests on over 100 crystals, our DFT code's and VASP's mean charges of an element differed by 0.01 e in the median, and by about 0.3 e at most, in perchlorates, where our DFT code's match a calculation with all the electrons."}, "notes": ["A Bader charge is not an oxidation state: in a salt it's usually smaller, and in an alloy it also counts how the atoms share the space.", "Our own script averages the atoms' charges, and gives any maximum of the density on a bond between two like atoms of a non-metal or metalloid to those atoms.", "Electrons between the atoms, as in an electride, count as an atom's unless the density has a maximum there.", "The values leave out spin–orbit coupling.", "The remaining notes are on the crystal's structure and ground state.", "r²SCAN puts the magnetic metals Cr, Fe and Co too low in energy beside many of their compounds, so one that has been made can seem unstable, most of all where that element is among its competing phases."], "structure": {"cell": {"a": 3.354, "c": 8.42}, "sites": [["Ta", "2a", 0, 0, 0], ["Co", "4d", 0, 0.5, 0.25], ["B", "4e", 0, 0, 0.3911]], "relaxed_in": "r²SCAN", "starting_structure": "a calculated one, made by putting other elements into a structure from the Materials Project or the Crystallography Open Database and relaxing it with the learned potential PET-OMat"}, "values": {"mean_charges_e": {"Ta": 1.72, "Co": -0.2, "B": -0.66}, "mean_basin_volumes_Å3": {"Ta": 11.6, "Co": 9.7, "B": 8.2}}, "ground_state": {"method": "r²SCAN", "program": "our DFT code", "energy_above_hull_meV_per_atom": 4, "magnetic_order": "none"}, "run_times": {"this_property": ["Our DFT code, r²SCAN single point with Bader charges (5 atoms, 1,944 k-points): 15 s on 4 vCPUs (AMD EPYC)."]}}